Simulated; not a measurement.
{"formula": "K4Pa3UO12", "space_group": "Im-3m", "property": "effective masses", "method": {"name": "r²SCAN without spin–orbit coupling or phonons, as the bare bands' conductivity masses, averaged over each edge's carriers at 300 K", "program": "The DFT code and BoltzTraP2 26.3.1"}, "notes": ["The distance to the next band is the least at one k-point, among the states within 0.1 eV of the edge.", "A density-of-states mass is that of one band with both spins which would hold as many carriers.", "The moments are held in their order, which a real crystal may have lost at 300 K. Another order, even of nearly the same energy, can halve or double a heavy mass.", "Values are capped at 50 mₑ. A heavier mass is only rough, and the interpolation's noise can make it far too light.", "The calculated cell is nearly 4 copies of a smaller one. That folds the bands, so the next band can be the same one, brought from another wavevector.", "In reality an actinide's 5f bands are much changed by spin–orbit coupling and by correlation, which are left out, so the figures for any edge that is made of them are only a rough guide.", "The remaining notes are on the crystal's structure and ground state.", "Few compounds of Pa have been made, so a missing competing phase is likelier than usual.", "A partly filled 5f shell has several states in r²SCAN, and a calculation can end in one that is up to 0.1 eV per atom above the lowest, with another gap and another ranking of the magnetic orders.", "The ground state's moments on uranium are the spins alone, without the orbital moments that spin–orbit coupling brings. The real moments on uranium, and their order, may be quite different, or they may vanish.", "r²SCAN puts the filled 5f levels of uranium too high and the empty ones too low, so the real gap may be much wider than r²SCAN's, as it was by 1.5 to 2 eV in our tests of three dioxides.", "With spin–orbit coupling a gap in r²SCAN is usually too narrow, so it needn't be nearer the real one than the gap without.", "r²SCAN can choose the wrong magnetic order, or give one to a crystal that really has none."], "caution": "Some of these results are doubtful; see the notes after them.", "values": {"electron_mass_mₑ": 14, "electron_density_of_states_mass_mₑ": 7.8, "effective_density_of_conduction_states_at_300_K_per_cm3": 5.5e+20, "distance_to_the_next_conduction_band_of_its_spin_eV": 0.0, "distance_to_the_conduction_bottom_of_the_other_spin_eV": 0.02, "hole_mass_mₑ": "over 50", "hole_density_of_states_mass_mₑ": 17, "effective_density_of_valence_states_at_300_K_per_cm3": 1.7e+21, "distance_to_the_next_valence_band_of_its_spin_eV": 1.71, "distance_to_the_valence_top_of_the_other_spin_eV": 1.66}, "structure": {"cell": {"a": 8.687}, "sites": [["K", "8c", 0.25, 0.25, 0.25], ["Pa", "6b", 0, 0.5, 0.5], ["U", "2a", 0, 0, 0], ["O", "12d", 0.25, 0, 0.5], ["O", "12e", 0.2486, 0, 0]], "relaxed_in": "r²SCAN", "starting_structure": "a calculated one from the Alexandria database"}, "ground_state": {"method": "r²SCAN", "program": "dft", "energy_above_hull_meV_per_atom": 1, "magnetic_order": "ferromagnetic", "kind_of_order_is_decided_in_this_method": false}, "notes_on_the_results": {"notes": ["Holes: 330 mₑ in all directions. Their density-of-states mass, that of one band with both spins which would hold as many carriers as all their valleys do, is 16.7 mₑ. At the edge's own wavevector, the next band of its spin lies 1.71 eV lower. Among the states within 0.1 eV of the edge, that vertical distance is no smaller. The other spin's edge lies about 1.66 eV lower.", "The gap of these bands, 1.78 eV, is well under HSE06's, 4.02, so their edges may be other states than the real ones, or have other shapes.", "The remaining notes are on the crystal's structure and ground state.", "The magnetic order is undecided, since the lowest states are too close to rank with confidence. The spins lie 7.5 Å or more apart and hardly couple, so they would be paramagnetic at all but the lowest temperatures."], "on_the_method": {"known_error": "We have no test on magnets or on bands as narrow as its electrons' and holes', whose masses depend strongly on the functional, and whose real carriers often hop as small polarons."}}, "run_times": {"this_property": ["r²SCAN single point with band energies, 4 runs (20 atoms, 6×6×6 k-mesh, spin-polarised): from 16 s (bands at 16 k-points) to 53 s (bands at 320 k-points) on 16 vCPUs (AMD EPYC), summing to 2.4 min.", "BoltzTraP2, band interpolation and Boltzmann transport (20 atoms, 25 bands, 67 irreducible k-points): 7 s on 4 vCPUs (Intel Xeon).", "Together these used 39 vCPU-minutes."]}}